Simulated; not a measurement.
{"material": "amorphous SiO₂/largely crystalline HfO₂ with an oxide layer of 75% Na and 25% Ta", "family": "dipole layers between amorphous silica and largely crystalline hafnia", "design": {"dopant": "Na", "codopant": "Ta", "share": 25}, "added_cations_1e14_per_cm2": {"Na": 5.44, "Ta": 1.81}, "method": "Learned potentials made this structure. NEP89 quenched the two films, and PET-MAD relaxed them, and then, with every mass set to 25 u, melted the middle of the stack at 5000 K, held it at 3200 K for 4.5 ps, cooled it to 1400 K in 9 ps and then to 100 K, and relaxed it. r²SCAN at 500 eV (PAW, Γ point, dipole correction) then relaxed it for up to 12 steps, towards 0.12 eV/Å. Atoms tagged 0 stayed where the potentials put them, and those tagged 2 moved as one body. The undoped stacks' and crystalline oxides' values were calculated beforehand in the DFT code, with the same PAW files. A threshold shift is the vacuum step of a blank, which is the same stack with a layer of HfO₂, less this stack's.", "check_against_measurements": "This method missed its check: for six elements, differences between mean shifts were 0.32 V off, where 0.25 was allowed and predicting no change gives 0.44. That supports a large change's direction, and not its size. The other quantities are unchecked. No measured shift was compared for Na.", "limits": "There is no silicon channel, gate metal or fixed charge, and the layer was put at the interface by hand. The potentials have no explicit long-range electrostatics. PET-MAD's energies favour large dipoles more than r²SCAN's do, so it probably exaggerates differences between layers. The slab's free faces can set its gap. The melt's height is fixed by an assumed volume for each oxide, which the added thickness mostly repeats.", "note": "This is one small glass. Its step scatters from glass to glass by 0.6 to 1.2 V, depending on the layer, so only the mean of many is a prediction. A state's shares are as the DFT code divides it among the atoms, and another division would give other shares.", "zero_of_the_shifts": "The blank only adds HfO₂ to HfO₂, which should shift nothing, yet its vacuum step lies 0.26 ± 0.05 V from that of the stack with no layer, for an unknown cause. So the zero of these shifts is unsure by about that much, and those from the blank were mostly more negative than the measured ones.", "threshold_shift_of_all_cells_V": {"mean": -1.334, "standard_error": 0.088, "cells": 127, "mean_from_the_stack_with_no_layer": -1.066}, "r2SCAN": {"vacuum_step_hafnia_less_silica_eV": -0.379, "slab_gap_eV": 4.123, "highest_filled_state_shares": {"O": 0.95, "Si": 0.0, "Hf": 0.05, "Na": 0.0, "Ta": 0.0}, "lowest_empty_state_shares": {"O": 0.38, "Si": 0.01, "Hf": 0.1, "Na": 0.01, "Ta": 0.51}, "threshold_shift_V": -1.517, "largest_force_left_eV_per_angstrom": 0.053, "dopants": {"Na": {"effective_coordination_number": 5.42, "oxygen_bond_angstrom": 2.406, "share_of_its_oxygens_on_Si": 0.46, "share_of_its_oxygens_on_Hf": 0.68}, "Ta": {"effective_coordination_number": 5.5, "oxygen_bond_angstrom": 1.971, "share_of_its_oxygens_on_Si": 0.36, "share_of_its_oxygens_on_Hf": 0.64}}, "Si_O_Si_bridges": 44, "oxygens_on_one_Si": 8, "O_O_bonds": 0}, "structure_from_the_learned_potentials": {"cell_angstrom": [10.5, 10.5, 29.0], "elements": "O O O O Si Si O Si Si Si Si O O Si O O O O Si O O O Si O O O Si Si O Si Si Si Si O O O O Si O O O Si O Si O O O O Si O O O O O O Si Si O Si O O O O O Si O O O O Si O O Hf O O O O O O O O O O O O O O Hf O Hf O Hf O O Hf O O O O O Hf Hf O Hf O O O O O Hf O Hf Hf Hf O Hf O Hf O Hf O O O O O O Hf Hf Hf O Hf O O O Hf Hf Hf O O O O Hf Hf O Na Ta Na O Na O Na O O O Ta Na O Na O O", "tags": "1110011010111111010010010010010001010111011110111000001101001110101001011121111211222112221122121211212122222221122212121212111222121121211211121111111111111111", "positions_angstrom": [[1.312, 2.43, 9.65], [9.455, 6.432, 11.712], [0.62, 5.425, 13.716], [1.158, 9.436, 7.535], [10.282, 9.322, 8.342], [6.721, 6.842, 14.82], [2.021, 9.92, 15.225], [3.871, 9.848, 6.85], [10.365, 5.163, 12.302], [7.702, 5.45, 6.801], [4.011, 0.137, 9.724], [4.57, 6.51, 11.427], [1.085, 4.621, 11.356], [7.868, 6.898, 11.9], [4.803, 8.636, 12.811], [9.333, 3.98, 12.717], [6.388, 6.367, 6.602], [2.154, 5.929, 15.837], [8.786, 3.986, 9.194], [4.925, 8.612, 6.68], [10.251, 4.586, 9.294], [4.45, 1.598, 9.171], [5.206, 7.167, 7.363], [0.834, 1.407, 11.894], [5.641, 7.363, 8.928], [8.546, 9.056, 5.762], [4.355, 7.088, 12.926], [4.771, 2.083, 7.658], [7.656, 3.997, 6.067], [1.186, 4.074, 9.811], [1.164, 9.407, 5.924], [3.706, 4.853, 8.258], [9.131, 0.048, 6.165], [4.889, 4.92, 9.407], [3.899, 6.18, 7.322], [8.136, 3.362, 10.55], [9.299, 10.493, 7.794], [8.261, 2.918, 12.115], [6.893, 2.918, 12.997], [5.198, 6.474, 14.21], [9.624, 7.906, 7.881], [1.216, 0.914, 10.392], [2.822, 6.911, 13.395], [10.282, 0.99, 13.023], [5.219, 9.906, 10.536], [0.422, 7.996, 5.516], [2.709, 0.334, 10.64], [6.993, 6.017, 10.855], [5.538, 6.223, 10.13], [3.931, 3.467, 7.426], [6.352, 2.299, 7.526], [4.395, 0.877, 6.615], [0.125, 0.099, 5.458], [2.744, 9.601, 5.665], [5.544, 7.603, 17.544], [0.587, 9.355, 14.719], [9.46, 7.758, 6.246], [10.5, 9.876, 13.255], [7.792, 2.586, 6.872], [8.871, 6.288, 6.025], [7.237, 5.905, 15.983], [8.857, 1.411, 12.34], [7.678, 6.65, 13.485], [8.246, 1.367, 5.882], [5.92, 9.441, 11.927], [8.867, 2.793, 8.083], [10.37, 1.582, 14.524], [2.251, 5.004, 8.957], [7.91, 5.144, 8.407], [1.644, 6.474, 14.441], [3.472, 9.816, 8.438], [0.282, 10.166, 9.776], [1.835, 2.648, 18.14], [8.78, 2.771, 16.339], [1.464, 9.522, 23.539], [6.403, 0.153, 12.829], [0.33, 7.611, 17.855], [0.34, 2.495, 19.605], [5.581, 6.091, 19.635], [6.706, 6.024, 23.542], [3.164, 9.51, 19.934], [0.362, 5.953, 19.712], [1.778, 7.772, 21.722], [9.522, 9.527, 23.489], [9.518, 6.031, 23.497], [5.018, 10.295, 16.308], [8.975, 9.56, 19.868], [5.559, 0.774, 23.11], [4.309, 4.282, 21.529], [8.151, 6.028, 22.02], [5.572, 2.302, 19.022], [4.354, 7.805, 19.317], [4.308, 0.774, 21.524], [7.034, 4.276, 21.726], [6.955, 6.109, 18.12], [7.033, 0.776, 21.726], [3.082, 6.026, 19.864], [4.264, 6.034, 23.487], [8.303, 6.087, 19.875], [0.086, 0.917, 17.638], [5.563, 4.276, 23.114], [4.334, 0.699, 19.419], [7.033, 7.776, 21.728], [4.485, 4.297, 19.386], [1.782, 0.774, 21.722], [9.561, 0.776, 21.536], [9.52, 2.526, 23.491], [6.707, 9.526, 23.542], [1.779, 4.278, 21.716], [2.896, 9.524, 22.006], [4.266, 9.527, 23.479], [9.425, 0.964, 19.374], [3.331, 0.843, 15.793], [0.316, 0.774, 23.117], [9.56, 4.278, 21.537], [5.558, 7.775, 23.114], [2.982, 7.666, 17.908], [0.317, 4.275, 23.118], [5.62, 9.669, 19.027], [0.314, 7.773, 23.12], [7.941, 0.636, 17.714], [1.463, 6.021, 23.54], [8.065, 7.889, 17.941], [1.463, 2.528, 23.533], [8.232, 4.468, 18.058], [3.018, 0.844, 17.876], [7.032, 2.881, 17.659], [2.899, 6.026, 22.009], [8.149, 9.526, 22.018], [4.266, 2.527, 23.478], [9.744, 4.285, 19.393], [6.707, 2.526, 23.538], [5.711, 4.455, 17.725], [7.658, 0.579, 15.095], [8.151, 2.526, 22.016], [9.54, 7.648, 19.373], [2.898, 2.527, 22.004], [3.05, 4.316, 18.0], [8.252, 2.527, 19.772], [9.561, 7.773, 21.536], [3.123, 2.541, 19.869], [1.741, 6.081, 18.164], [6.556, 9.337, 17.186], [4.308, 7.774, 21.526], [1.633, 9.475, 17.995], [9.256, 1.023, 16.166], [3.921, 7.968, 15.93], [4.357, 1.469, 14.155], [4.12, 4.29, 15.958], [9.85, 9.601, 15.714], [0.349, 3.763, 15.434], [0.659, 7.752, 14.591], [6.07, 2.568, 15.862], [6.856, 8.382, 15.289], [6.222, 1.592, 14.246], [9.362, 7.332, 16.137], [7.282, 8.451, 11.686], [8.189, 9.385, 13.756], [2.289, 2.503, 16.102], [0.538, 4.282, 17.752]]}, "structure_after_r2SCAN": {"cell_angstrom": [10.5, 10.5, 29.0], "elements": "O O O O Si Si O Si Si Si Si O O Si O O O O Si O O O Si O O O Si Si O Si Si Si Si O O O O Si O O O Si O Si O O O O Si O O O O O O Si Si O Si O O O O O Si O O O O Si O O Hf O O O O O O O O O O O O O O Hf O Hf O Hf O O Hf O O O O O Hf Hf O Hf O O O O O Hf O Hf Hf Hf O Hf O Hf O Hf O O O O O O Hf Hf Hf O Hf O O O Hf Hf Hf O O O O Hf Hf O Na Ta Na O Na O Na O O O Ta Na O Na O O", "tags": "1110011010111111010010010010010001010111011110111000001101001110101001011121111211222112221122121211212122222221122212121212111222121121211211121111111111111111", "positions_angstrom": [[1.332, 2.432, 9.547], [9.431, 6.483, 11.568], [0.543, 5.575, 13.613], [1.158, 9.436, 7.535], [10.282, 9.322, 8.342], [6.647, 7.01, 14.624], [1.949, 10.144, 14.983], [3.871, 9.848, 6.85], [10.304, 5.216, 12.214], [7.702, 5.45, 6.801], [3.998, 0.148, 9.716], [4.482, 6.499, 11.319], [1.039, 4.61, 11.322], [7.859, 6.975, 11.798], [4.744, 8.671, 12.667], [9.267, 4.049, 12.664], [6.388, 6.367, 6.602], [2.125, 6.232, 15.679], [8.786, 3.986, 9.194], [4.925, 8.612, 6.68], [10.253, 4.578, 9.247], [4.45, 1.598, 9.171], [5.206, 7.167, 7.363], [0.82, 1.541, 11.79], [5.641, 7.363, 8.928], [8.546, 9.056, 5.762], [4.279, 7.137, 12.784], [4.771, 2.083, 7.658], [7.656, 3.997, 6.067], [1.181, 4.066, 9.782], [1.164, 9.407, 5.924], [3.706, 4.853, 8.258], [9.131, 0.048, 6.165], [4.913, 4.896, 9.37], [3.899, 6.18, 7.322], [8.062, 3.432, 10.522], [9.299, 10.493, 7.794], [8.163, 2.979, 12.094], [6.842, 2.914, 13.001], [5.14, 6.526, 14.048], [9.624, 7.906, 7.881], [1.216, 0.943, 10.335], [2.734, 7.032, 13.203], [10.219, 1.124, 12.864], [5.237, 9.931, 10.456], [0.422, 7.996, 5.516], [2.693, 0.34, 10.628], [6.955, 6.046, 10.832], [5.519, 6.213, 10.098], [3.931, 3.467, 7.426], [6.352, 2.299, 7.526], [4.395, 0.877, 6.615], [0.125, 0.099, 5.458], [2.744, 9.601, 5.665], [5.49, 7.995, 17.249], [0.515, 9.538, 14.538], [9.46, 7.758, 6.246], [10.432, 10.014, 13.067], [7.792, 2.586, 6.872], [8.871, 6.288, 6.025], [7.21, 6.173, 15.827], [8.8, 1.472, 12.164], [7.676, 6.729, 13.371], [8.246, 1.367, 5.882], [5.899, 9.501, 11.869], [8.867, 2.793, 8.083], [10.269, 1.752, 14.344], [2.251, 5.004, 8.957], [7.91, 5.144, 8.407], [1.563, 6.664, 14.274], [3.472, 9.816, 8.438], [0.279, 10.17, 9.761], [1.778, 3.045, 17.871], [8.73, 3.02, 16.122], [1.4, 9.938, 23.271], [6.286, 0.229, 12.791], [0.276, 7.989, 17.595], [0.29, 2.886, 19.323], [5.495, 6.509, 19.373], [6.642, 6.44, 23.273], [3.114, 9.93, 19.656], [0.294, 6.356, 19.456], [1.714, 8.188, 21.454], [9.458, 9.943, 23.221], [9.454, 6.447, 23.228], [5.008, 10.733, 15.696], [8.901, 9.947, 19.63], [5.495, 1.19, 22.842], [4.245, 4.698, 21.261], [8.087, 6.444, 21.752], [5.53, 2.72, 18.842], [4.283, 8.225, 19.012], [4.245, 1.19, 21.256], [6.97, 4.692, 21.458], [6.887, 6.504, 17.893], [6.969, 1.192, 21.457], [3.011, 6.433, 19.582], [4.201, 6.45, 23.219], [8.23, 6.521, 19.6], [0.044, 1.183, 17.433], [5.499, 4.692, 22.845], [4.284, 1.123, 19.158], [6.969, 8.192, 21.46], [4.425, 4.692, 19.128], [1.718, 1.19, 21.454], [9.497, 1.192, 21.267], [9.456, 2.942, 23.222], [6.644, 9.942, 23.274], [1.715, 4.694, 21.448], [2.833, 9.94, 21.738], [4.202, 9.943, 23.211], [9.369, 1.342, 19.15], [3.127, 1.2, 15.485], [0.252, 1.19, 22.848], [9.496, 4.694, 21.268], [5.494, 8.191, 22.846], [2.927, 8.068, 17.613], [0.253, 4.691, 22.849], [5.506, 10.128, 18.556], [0.25, 8.189, 22.852], [7.891, 0.989, 17.584], [1.399, 6.437, 23.272], [8.002, 8.32, 17.636], [1.399, 2.944, 23.265], [8.212, 4.866, 17.808], [3.045, 1.246, 17.546], [7.019, 3.26, 17.482], [2.835, 6.442, 21.74], [8.085, 9.942, 21.75], [4.202, 2.943, 23.21], [9.705, 4.679, 19.138], [6.643, 2.942, 23.269], [5.684, 4.824, 17.508], [7.54, 0.626, 15.125], [8.087, 2.942, 21.748], [9.476, 8.058, 19.099], [2.834, 2.943, 21.736], [3.017, 4.674, 17.725], [8.209, 2.938, 19.51], [9.497, 8.189, 21.268], [3.051, 2.925, 19.595], [1.689, 6.467, 17.91], [6.552, 9.696, 16.807], [4.244, 8.19, 21.258], [1.582, 9.86, 17.744], [9.18, 1.249, 16.01], [3.871, 8.332, 15.615], [4.16, 1.93, 13.92], [4.104, 4.611, 15.679], [9.8, 9.828, 15.537], [0.126, 3.985, 15.236], [0.576, 7.938, 14.391], [6.017, 2.812, 15.737], [6.704, 8.579, 14.967], [5.981, 1.631, 14.269], [9.296, 7.518, 15.907], [7.267, 8.53, 11.593], [8.16, 9.613, 13.586], [2.095, 2.84, 15.821], [0.494, 4.673, 17.499]]}, "run_times": ["melt and quench of 2 cells with the learned potential PET-MAD, 64 runs (160 atoms): 1,994 to 6,026 s each on 4 vCPUs (AMD EPYC, Intel Xeon).", "r²SCAN relaxation, 127 runs (160 atoms): 106 to 1,113 s each on 16 vCPUs (AMD EPYC, Intel Xeon).", "HSE06 single point, 4 runs (160 atoms): 590 to 739 s each on 16 vCPUs (AMD EPYC, Intel Xeon)."]}